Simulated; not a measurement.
{"property": "binding of a point defect to a dislocation", "host": "SiC", "host_structure": "zinc-blende", "dislocation": "90° Shockley partial", "burgers_vector": "1/6⟨112⟩, 1.78 Å long", "line": "⟨110⟩", "glide_plane": "{111}", "core": "C core", "form": "glide set, with the double-period reconstruction", "defect": "C vacancy", "series": ["Substitutes for C, and its vacancy, at the 90° Shockley partial (C core; double period) in 3C-SiC, by defect", "C vacancy at the dislocations of 3C-SiC, by dislocation"], "definition": "The defect's energy in the perfect crystal less that at its best place found at the core, each over the same cell without it, so that a positive value means attraction. The defect is defined by the atoms added and removed, and may take any shape. The main value has the Fermi level at the middle of each method's own gap, and on each side the charge that HSE06 makes stable there, among those found. The cores' own bands keep their filling.", "cell": "A periodic cell of 576 atoms, 12.3 Å long along the line, has two straight dislocations of opposite sign, joined by a ribbon of intrinsic stacking fault. Each lies 15 Å from the nearest other, and the cell was strained to cancel its mean stress, except along the line. The two cores are chemically unlike. One dislocation takes the defect.", "method": "Plane-wave PAW DFT in our DFT code, at 0 K, with no vibrations or spin–orbit coupling. Every run has a cutoff of 330 eV (the middle of its fade, and below the program's default for many elements) and Gaussian smearing of 0.01 eV. r²SCAN relaxed the structures, at its own lattice. The values in HSE06 and a dielectric-dependent r²SCAN hybrid (15.3% exact exchange, which is 1/ε∞ in r²SCAN) are single points on those. Each supercell's energy follows our DFT code's search for lower electronic states, magnetic ones included. The reference is a perfect supercell of 576 atoms with the same length along the line. Forces are under 0.02 eV/Å, at the k-point (¼, ¼, ¼). Charged cells have Kumagai and Oba's correction, with r²SCAN's static permittivity (a mean of 9.8), and the two cells are aligned by the potential at the atoms farthest from the cores. A charge counts only where our own test finds its carriers bound to the defect, and not spread through the cell or along a core. A carrier that only a hybrid's own relaxation would trap is missed.", "search": "At the core the learned potential PET-MAD made 66 relaxations, from unlike sites and from random leaps. At each charge of the main search another learned potential relaxed 46 starts. In 108 more in all, a neighbour had filled the vacancy. DFT relaxed 25 structures: the lowest of those and some sites picked for their strain or bonding, and at other charges its own lowest and some with a bond opened. The perfect crystal was searched likewise, with 6 in DFT.", "known_errors": "This kind of calculation missed its small check against measurements. In Si, r²SCAN binds neutral O 44% and neutral B 90% more strongly than measured, and neutral Au 53% more weakly, though measurements average over sites. A weaker check of sites, mostly against images of nitride alloys, passed with 9 of 10: in eight cases in GaN, AlN and diamond (four from one experiment) r²SCAN puts the solute on the observed side of the core, as its size alone would, and in GaN it picks the dislocation that gathers more Al, but not the one that gathers more Mg. Binding energies in other hosts, and the charge levels, are unchecked. In 15 repeats, a cell with 1.8 times the atoms changed r²SCAN's binding by 0.025 eV (3%) on average, and by up to 0.08 eV (20%) for a charged dopant in GaAs. In 5, a longer line changed it by 0.016 eV (1%) on average. In 29 random cases, two searches from different seeds, one twice as wide and neither with exchanges of atoms, gave main values within 0.05 eV in 25. For a vacancy and an interstitial in SiC they differed by 0.6 and 0.7 eV (19 and 66%). In 6 cases the energy at some charge differed by over 0.1 eV, so the other charges and the levels are less sure. On 67 bindings in 14 semiconductors, r²SCAN in VASP differed by 0.024 eV (2%) on average, and at most by 0.18 eV (43%), for Cu in InP. That leaves out five in which VASP ended in another spin state, and those in which it gave no value. In 58 tests of r²SCAN, PBEsol and RPBE on small cells, these settings gave forces within 0.5% of those at 600 eV with the default cores.", "charge": {"at_the_core": 0, "in_the_perfect_crystal": 2}, "binding_energy_eV": {"r²SCAN": 2.57, "HSE06": 2.22, "dielectric-dependent r²SCAN hybrid": 2.47}, "agreement": "All find attraction. They span 0.35 eV, or 14% of their mean size.", "by_charge": {"+2": {"r²SCAN at the core": "1 C + 1 Si at 1.71–1.73 Å from the defect's middle, 0.0 μB", "r²SCAN in the perfect crystal": "4 Si at 2.01–2.02 Å from the defect's middle, 0.0 μB", "binding_eV": {"r²SCAN": 1.24, "HSE06": 1.17}}, "+1": {"r²SCAN at the core": "1 Si + 1 C at 0.58–1.90 Å from the defect's middle, 1.0 μB", "r²SCAN in the perfect crystal": "4 Si at 1.93–1.94 Å from the defect's middle, 1.0 μB", "binding_eV": {"r²SCAN": 2.58, "HSE06": 2.5}}, "0": {"r²SCAN at the core": "3 Si + 1 C at 1.66–1.97 Å from the defect's middle, 0.0 μB", "r²SCAN in the perfect crystal": "4 Si at 1.84–1.86 Å from the defect's middle, 0.0 μB", "binding_eV": {"r²SCAN": 3.68, "HSE06": 3.57}}, "−1": {"r²SCAN at the core": "a central Si with 3 C + 1 Si at 1.99–2.45 Å, 1.0 μB, but not stable while the clean core is neutral, so the core itself may hold these carriers", "r²SCAN in the perfect crystal": "leaves electrons in a band"}, "−2": {"r²SCAN at the core": "1 Si + 2 C at 0.73–2.03 Å from the defect's middle, 0.0 μB, but not stable while the clean core is neutral, so the core itself may hold these carriers", "r²SCAN in the perfect crystal": "4 Si at 1.28–1.88 Å from the defect's middle, 0.0 μB, and metastable, as freeing carriers to a band gains 1.27 eV"}}, "charge_levels": {"about": "Transitions between the charges that count, in eV above the perfect crystal's valence edge, so with no shallow, hydrogen-like ones. HSE06 has only the charges that r²SCAN makes stable in or near its gap, at the core or in the crystal. The core's are given only within the window in which the clean core stays neutral, as judged by the clean array's bands and by opening a bond to trap two carriers.", "r²SCAN": {"crystal's_gap": 1.72, "in_the_perfect_crystal": {"+2/+1": 1.31, "+1/0": 1.53}, "window": [0.52, 1.72], "at_the_core": "none found", "binding_eV_with_the_Fermi_level_at_the_window's_ends": [1.88, 3.68]}, "HSE06": {"crystal's_gap": 2.23, "in_the_perfect_crystal": {"+2/+1": 1.75, "+1/0": 1.82}, "window": [0.55, 2.23], "at_the_core": {"+1/0": 0.75}, "binding_eV_with_the_Fermi_level_at_the_window's_ends": [1.3, 3.57]}}, "by_place": {"about": "r²SCAN's binding at each unlike place that it relaxed, with the charge 0 there and in the perfect crystal.", "columns": ["x from the core's middle (Å)", "y", "the clean site's volume (% over the crystal's)", "nearest atoms", "binding (eV)"], "rows": [[0.7, -0.1, -5.6, "3 Si + 1 C at 1.66–1.97 Å from the defect's middle", 3.68], [-0.5, -0.1, -4.4, "3 Si + 1 C at 1.66–2.03 Å from the defect's middle", 3.66], [-7.1, 7.6, 0.3, "4 Si at 1.84–1.86 Å from the defect's middle", 0.06, "between the dislocations"]]}, "structures_in_r²SCAN": {"about": "Of the main states. Atoms are given in Å from the middle of the defect, with z along the line, and at the core y normal to {111}. The crystal's nearest neighbours are 1.89 Å apart.", "clean_core": {"period_ang": 6.16, "in_6.16_ang_of_line": {"rings_of_3_4_5_or_7_atoms": {"5": 4, "7": 8}, "atoms_without_their_four_usual_neighbours": {"C bonded to 1 C and 3 Si": 4}}, "shortest_and_longest_bonds_ang": {"Si–C": [1.82, 2.01], "C–C": [1.68, 1.69]}, "least_and_greatest_bond_angle_deg": [92, 136]}, "at_the_core": {"ang_from_the_core's_middle": 0.7, "side": "level with its middle", "clean_site's_Voronoi_volume_percent_over_the_crystal's": -5.6, "clean_site's_neighbours": {"C": 1, "Si": 3}, "electron's_potential_energy_at_the_clean_site_over_the_far_atoms'_eV": -0.88, "nearest_atoms": "3 Si + 1 C at 1.66–1.97 Å from the defect's middle", "ang_off_its_site": 0.0, "host_atoms_that_moved_over_0.3_bonds": 0, "moment_added_to_the_cell_muB": 0.0, "atoms": ["Si -0.79 0.66 1.30", "C 1.51 0.13 1.00", "Si -0.63 -1.73 -0.60", "Si -0.20 0.59 -1.87", "C 0.13 -2.36 1.01", "Si 2.39 0.78 -0.55", "C 1.62 0.11 -2.12", "Si 1.85 -1.72 0.98", "C -2.69 0.09 0.84", "C -0.60 2.57 1.03", "C 0.20 -2.48 -2.10", "Si -0.70 -1.83 2.64", "C -0.52 2.56 -2.01", "Si 1.88 -1.77 -2.12", "C -1.16 -0.02 3.17"]}, "in_the_perfect_crystal": {"nearest_atoms": "4 Si at 2.01–2.02 Å from the defect's middle", "ang_off_its_site": 0.0, "host_atoms_that_moved_over_0.3_bonds": 0, "moment_added_to_the_cell_muB": 0.0, "charge_correction_eV": 0.38, "atoms": ["Si -0.95 0.67 -1.64", "Si -0.95 0.67 1.64", "Si 0.00 -2.02 0.00", "Si 1.90 0.67 0.00", "C 2.65 -0.01 -1.54", "C 0.89 -2.50 1.54", "C 0.89 -2.50 -1.54", "C 2.65 -0.01 1.54", "C -0.88 2.51 -1.53", "C -2.66 -0.01 -1.53", "C -0.88 2.51 1.53", "C -2.66 -0.01 1.53", "C 1.76 2.51 0.00", "C -1.78 -2.50 0.00", "C 0.01 -0.01 -3.07", "C 0.01 -0.01 3.07"]}}, "run_times": ["r²SCAN relaxation of the host alone in the dipole's cell, with a search for lower electronic states, in our DFT code (576 atoms): 19 s on one H100.", "a search of a defect's sites and shapes, with the learned potential PET-MAD, 2 runs (576 atoms): 171 to 392 s each on 16 vCPUs (AMD EPYC, Intel Xeon).", "r²SCAN relaxation of the defect in the dipole's cell, with a search for lower electronic states, in our DFT code, 25 runs (575 atoms): 19 to 98 s each on one H100.", "relaxations with a learned potential, and not DFT, 18 runs (575 atoms): 3 to 16 s each on one shared H100.", "HSE06 single point of the defect in the dipole's cell, with a search for lower electronic states, in our DFT code, 4 runs (575 atoms): 32 to 40 s each on one H100.", "HSE06 single point of the host alone in the dipole's cell, with a search for lower electronic states, in our DFT code (576 atoms): 29 s on one H100.", "r²SCAN relaxation of carriers that the clean core traps, in the dipole's cell, with a search for lower electronic states, in our DFT code, 2 runs (576 atoms): 24 to 63 s each on one H100.", "dielectric-dependent r²SCAN hybrid single point of the defect in the dipole's cell, with a search for lower electronic states, in our DFT code (575 atoms): 40 s on one H100.", "dielectric-dependent r²SCAN hybrid single point of the host alone in the dipole's cell, with a search for lower electronic states, in our DFT code (576 atoms): 43 s on one H100.", "r²SCAN relaxation of the host alone in the perfect supercell, with a search for lower electronic states, in our DFT code (576 atoms): 245 s on 16 vCPUs (AMD EPYC).", "r²SCAN relaxation of the defect in the perfect supercell, with a search for lower electronic states, in our DFT code, 3 runs (575 atoms): 363 to 1,487 s each on 16 vCPUs (AMD EPYC).", "r²SCAN relaxation of the defect in the perfect supercell, with a search for lower electronic states, in our DFT code, 3 runs (575 atoms): 25 to 50 s each on one H100.", "HSE06 single point of the defect in the perfect supercell, with a search for lower electronic states, in our DFT code, 3 runs (575 atoms): 28 to 29 s each on one H100.", "HSE06 single point of the host alone in the perfect supercell, with a search for lower electronic states, in our DFT code (576 atoms): 29 s on one H200.", "dielectric-dependent r²SCAN hybrid single point of the defect in the perfect supercell, with a search for lower electronic states, in our DFT code (575 atoms): 38 s on one H100.", "dielectric-dependent r²SCAN hybrid single point of the host alone in the perfect supercell, with a search for lower electronic states, in our DFT code (576 atoms): 36 s on one H200."]}